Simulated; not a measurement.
{"formula": "BiGa3(BO3)4", "space_group": "R32", "property": "relaxed structure and formation energy", "method": {"name": "r²SCAN", "program": "dft", "known_error": "On oxides and halides in our tests, it missed measured formation enthalpies by 0.07 eV per atom and volumes by 1% on average. Its competing phases and elements may have used one too. Put on one zero, their energies agreed within 0.13 meV per atom in nine of ten, but about one magnetic run in fifty ended in another state."}, "notes": ["A learned potential took the relaxation's first steps, and DFT finished it. No distortion of lower symmetry was looked for, except any that an order of spins or orbitals brings, so the crystal may be unstable against one.", "The values with spin–orbit coupling rest on a further run, with no atom moved. All the others leave it out. In our tests on four compounds of Pb, formation energies lay 0.12 eV per atom below measured enthalpies on average without the coupling, and 0.03 below with it.", "The hull is built from a list of measured and predicted phases of these elements, in the same method. Most of those were relaxed by a learned potential and then loosely by DFT, which in a few left the potential's cell as it was.", "Without spin–orbit coupling, which lowers free atoms of Tl, Pb, Bi and Po, the cohesive energy is too high.", "A label such as B1 counts that element's sites, in the structure's order.", "Our list of phases has no other structure of this formula, so none was compared.", "With spin–orbit coupling a gap in r²SCAN is usually too narrow, so it needn't be nearer the real one than the gap without."], "values": {"formation_energy_eV_per_atom": -2.253, "energy_above_hull_meV_per_atom": 8, "cohesive_energy_eV_per_atom": 5.74, "band_gap_eV": 4.58, "gap_is_direct": false, "least_direct_gap_eV": 4.77, "density_g_per_cm3": 5.55, "volume_Å3_per_atom": 9.77, "magnetic_order": "none", "formation_energy_with_spin_orbit_eV_per_atom": -2.226, "band_gap_with_spin_orbit_eV": 3.54, "least_direct_gap_with_spin_orbit_eV": 3.55, "dimensions_of_bonding": 3, "is_polar": false, "nearest_neighbours_Å": {"B–O": 1.37, "Ga–O": 1.93, "Bi–O": 2.39}, "neighbours": {"Bi": "6 O at 2.39 Å [distorted BiO₆ trigonal prism]", "Ga": "6 O (2 at 1.93, 2 at 2.00 and 2 at 2.01 Å) [GaO₆ octahedron, angles 78 to 98°]", "B1 and B2": "3 O at 1.37 to 1.38 Å", "O1 and O2": "1 B at 1.38 Å and 2 Ga at 2.00 to 2.01 Å", "O3": "1 B at 1.37 Å, 1 Ga at 1.93 Å (B–O–Ga 134°) and 1 Bi at 2.39 Å"}, "shortest_distances_of_other_pairs_Å": {"Ga–Ga": 3.12, "Bi–Ga": 3.74}, "lowest_mixture_of_other_formulas": [{"formula": "BiB3O6", "space_group": "Pca2_1", "share_of_atoms": 0.5, "formation_energy_eV_per_atom": -2.307, "structure_is_from": "the Materials Project"}, {"formula": "Ga2O3", "space_group": "C2/m", "share_of_atoms": 0.25, "formation_energy_eV_per_atom": -2.087, "structure_is_from": "the Materials Project"}, {"formula": "GaBO3", "space_group": "R-3c", "share_of_atoms": 0.25, "formation_energy_eV_per_atom": -2.343, "structure_is_from": "the Materials Project"}], "energy_above_that_mixture_meV_per_atom": 8}, "structure": {"cell": {"a": 9.512, "c": 7.479}, "sites": [["Bi", "3a", 0, 0, 0], ["Ga", "9d", 0.5529, 0, 0], ["B", "3b", 0, 0, 0.5], ["B", "9e", 0.4455, 0, 0.5], ["O", "9e", 0.5905, 0, 0.5], ["O", "9e", 0.8545, 0, 0.5], ["O", "18f", 0.0285, 0.2165, 0.1867]], "relaxed_in": "r²SCAN", "before_relaxation": {"source": "a calculated one from the Alexandria database", "space_group": "R32", "cell": {"a": 9.607, "c": 7.594}, "sites": [["Bi", "3a", 0, 0, 0], ["Ga", "9d", 0.5518, 0, 0], ["B", "3b", 0, 0, 0.5], ["B", "9e", 0.4465, 0, 0.5], ["O", "9e", 0.5911, 0, 0.5], ["O", "9e", 0.855, 0, 0.5], ["O", "18f", 0.0271, 0.2152, 0.1863]]}}, "notes_on_the_results": {"notes": ["Through its 6 O, Bi shares corners with 6 Ga and 6 B. Through its 6 O, Ga shares edges with 2 Ga, and corners with 2 Bi and 6 B. Through its 3 O, B1 shares corners with 6 Ga. Through its 3 O, B2 shares corners with 2 Bi and 4 Ga.", "The formation energy is relative to rhombohedral Bi, α-Ga, α-rhombohedral B and O₂ molecules.", "No moments survive from a start with parallel spins.", "The band gap is indirect, from a point near k = (0, 1, 0.19) to the zone-boundary point k = (0.5, 0.5, 0). The least direct gap lies at a point near k = (0.38, 0.62, 0.05). Here k is in the reciprocal axes of the conventional cell.", "Without spin–orbit coupling, a wide gap in r²SCAN of an oxide of Bi is typically within about 10% of the measured edge of absorption."]}, "run_times": {"relaxation_and_ground_state": ["The learned potential PET-MAD, first guess at the structure, which DFT may not use (20 atoms): 18 s on 4 vCPUs (AMD EPYC).", "r²SCAN single point, 3 runs (20 atoms): from 10 s (28 k-points) to 18 s (6×6×6 k-mesh) on 4 vCPUs (AMD EPYC), summing to 45 s.", "r²SCAN relaxation (20 atoms, 54 k-points, 5 steps): 16 s on 4 vCPUs (AMD EPYC).", "r²SCAN single point with band energies (20 atoms, 54 k-points, bands at 63 k-points): 11 s on 16 vCPUs (AMD EPYC).", "r²SCAN single point with band energies, 2 runs (20 atoms, 54 k-points): 15 s (bands at 6 k-points) and 19 s (bands at 39 k-points) on 4 vCPUs (AMD EPYC).", "r²SCAN+SOC single point with band energies, 2 runs (20 atoms, 28 k-points): 14 s (bands at 11 k-points) and 19 s (with a search for the band edges over many further k-points) on 16 vCPUs (AMD EPYC).", "Together these used 19 vCPU-minutes."]}}